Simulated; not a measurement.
{"what": "The least recoil energy that knocks GaF off a surface, as in sputtering and in the ion step of plasma atomic layer etching", "surface": "bare amorphous InGaZnO₄, then modified (added HF: 9 in the cell, or 7.7 per nm²)", "kick": "It's given to the group GaF, led by its Ga, along the outward normal. All its atoms get the same velocity, whereas a real collision usually hits one. Of a recoil of the Ga alone, only 79% would be the motion of the group as a whole, so its threshold could be quite different.", "series": "Other records change the material, its ending, the modifier, its coverage, the kicked atoms or the angle.", "method": "Born–Oppenheimer molecular dynamics in plane-wave PAW DFT, with r²SCAN in VASP, a cutoff of 400 eV and no dipole correction. It has Γ alone, Gaussian smearing of 0.08 eV, whose free energy it follows, and the PAW files F, Ga_d, H, In_d, O and Zn.", "search": "The kicked atoms are given one common velocity, and the rest start still, at 0 K. Velocity Verlet moves them on VASP's forces, with no thermostat and a time step that keeps each move under about 0.1 Å. As bonds stretch, the electrons are solved again from spin-polarised starts, and a lower state is taken. A trial near the threshold then goes back to about where that state became the lower. The energy that it still gains is added to the outward motion of the kicked atoms and their ligands. A trial ends once the leading atom has turned back, or has come clear, with whatever it carries, by 2.5 Å more than the covalent radii's sum and at least 4 Å, or by 0.8 Å less once it's over the whole slab and pulled by under 0.2 eV/Å. One that does neither in 1.6 ps or 700 steps, or that nears the slab's next image, counts as not leaving. One that is clear counts as leaving if it has energy to spare. That is its kinetic energy along the normal, less the binding that remains and the numerical drift of the total energy, of which a hot molecule, or one with atoms that weren't kicked, is charged only its rise's share. The binding comes from the slab and the fragment calculated apart, each neutral and as it stands. Kicks are tried until one that takes it off and one that doesn't lie within 6%. That assumes that a stronger kick never does less, which can fail where the atom runs into others or can take them with it. Where that seemed likely, a weaker kick was tried too.", "limits": "This is one site and one direction, and counts only the first flight. What leaves is taken to be neutral, and the electrons stay in their lowest state that was found. Their total spin is free to change, which a real flight may be too quick for, and would then cost more. There are no vibrations, which would spread the threshold, and no spin–orbit coupling, which would lower it for a heavy open-shell atom. It isn't the ion energy at which sputtering begins, since an ion passes on only part of its energy, and that has to be turned outwards.", "check_against_measurements": "Three thresholds in r²SCAN were checked against electron-beam damage. A threshold's largest part is the energy to free an atom, which was checked by 24 elements' cohesive energies, without zero-point or spin–orbit terms. In r²SCAN those are a mean of 0.36 eV (6%) off, and the differences between elements 0.51 eV (25%), of which 94% have the right sign. The three thresholds meet the marks that were set beforehand, and those differences miss theirs, of 20%. Neither check has a surface of this sort, so it's unchecked.", "slab": "Ga₁₂In₁₂Zn₁₂F₉H₁₅O₅₁, over 116 Å². The slab was cut from a glass that the learned potential PET-MAD-S 1.6 quenched from the melt, and that r²SCAN+rVV10 relaxed to zero stress. Its lower part is held, and carries three split water molecules. That potential placed the water, and annealed the slab, and r²SCAN+rVV10 then chose among several forms. Of the surface before its modification: This is one patch of 1.2 nm² of one glass, whose sites differ from each other and from other patches'. The modified layer is the lowest, in r²SCAN+rVV10 in our DFT code, of those that learned potentials proposed after 10,512 trial structures. A plasma leaves a layer that is less ordered, and often thicker. Its lattice is r²SCAN+rVV10's, from our DFT code. Its free atoms were relaxed in r²SCAN in VASP, to a largest force of 0.03 eV/Å.", "threshold_in_r²SCAN": {"eV": 10.9, "between_eV": [10.56, 10.88], "found": "where the spare energy vanishes, by interpolation", "the_Ga_leaves_just_above_it_as": "GaF₃(OH)"}, "doubts": ["Some of these results are doubtful; see the notes after them."], "the_kicked_atoms": {"about": "In r²SCAN, before the kick. Bonds are judged by distance, up to 1.25 times the covalent radii's sum, but none is counted between a compound's cations, and only one for an H on a non-metal. Bader's charges scatter by about 0.1 e between like atoms.", "kicked_mass_Da": 88.7, "depth_of_the_Ga_under_the_highest_atom_Å": 2.33, "bonds_to_the_rest_Å": {"Ga–O": [1.88, 1.89], "Ga–F": [1.9, 2.07]}, "bonds_within_the_group_Å": {"Ga–F": [1.84]}, "in_the_way": "Going straight, a kicked Ga would pass 1.54 Å from F 107. They're 2.07 Å apart at rest, and their covalent radii sum to 1.79. That atom is carried off too.", "Bader_charges_e": {"the_kicked_Ga": 2.05, "the_whole_group": 1.29, "mean_of_the_atoms_that_hold_it": {"F": -0.75, "O": -1.29}}, "the_slab's_gap_on_these_k_points_eV": 2.34}, "frozen_removal_energy": {"about": "The energy to take the kicked atoms far away with every atom frozen, theirs and the slab's, as single points on the r²SCAN structure. The slab and the free atoms are each neutral, and each the lowest that a few starting spins led to. The other methods start from r²SCAN's electronic states, and only rVV10 has long-range dispersion. Nothing relaxes, so it's more than a desorption energy.", "eV": {"r²SCAN": 9.74, "r²SCAN+rVV10": 10.05, "PBEsol": 9.36, "RPBE": 7.55, "HSE06": 9.68}, "the_methods": "agree that it costs energy", "spread_eV": 2.5, "spread_%_of_r²SCAN's": 25.7, "moments_in_r²SCAN_μB": {"free GaF": 0, "the slab that is left": 2.0}}, "trials_in_r²SCAN": [{"kick_eV": 10.24, "outcome": "GaF₃(OH) comes clear, but would fall back", "after_fs": 332, "steps_calculated": 224, "highest_rise_of_the_group's_centre_Å": 6.08, "kinetic_energy_along_the_normal_eV": 1.01, "binding_that_remains_eV": 2.34, "spare_eV": -1.37, "gained_by_changes_of_spin_state_eV": 0.04, "drift_of_the_total_energy_%_of_the_kick": 1.3}, {"kick_eV": 10.56, "outcome": "GaF₃(OH) comes clear, but would fall back", "after_fs": 279, "steps_calculated": 187, "highest_rise_of_the_group's_centre_Å": 5.86, "kinetic_energy_along_the_normal_eV": 1.54, "binding_that_remains_eV": 1.78, "spare_eV": -0.33, "gained_by_changes_of_spin_state_eV": 0.02, "drift_of_the_total_energy_%_of_the_kick": 2.7}, {"kick_eV": 10.88, "outcome": "GaF₃(OH) leaves", "after_fs": 277, "steps_calculated": 185, "highest_rise_of_the_group's_centre_Å": 6.03, "kinetic_energy_along_the_normal_eV": 1.82, "binding_that_remains_eV": 1.71, "spare_eV": 0.01, "gained_by_changes_of_spin_state_eV": 0.01, "drift_of_the_total_energy_%_of_the_kick": 2.5}, {"kick_eV": 11.55, "outcome": "GaF₃(OH) leaves", "after_fs": 283, "steps_calculated": 204, "highest_rise_of_the_group's_centre_Å": 6.49, "kinetic_energy_along_the_normal_eV": 2.23, "binding_that_remains_eV": 1.53, "spare_eV": 0.62, "gained_by_changes_of_spin_state_eV": 0.02, "drift_of_the_total_energy_%_of_the_kick": 2.0}, {"kick_eV": 13.2, "outcome": "GaF₃(OH) leaves", "after_fs": 259, "steps_calculated": 190, "highest_rise_of_the_group's_centre_Å": 6.8, "kinetic_energy_along_the_normal_eV": 2.95, "binding_that_remains_eV": 1.96, "spare_eV": 0.92, "gained_by_changes_of_spin_state_eV": 0.02, "drift_of_the_total_energy_%_of_the_kick": 1.4}, {"kick_eV": 13.93, "outcome": "GaF₃(OH) leaves", "after_fs": 261, "steps_calculated": 189, "highest_rise_of_the_group's_centre_Å": 7.01, "kinetic_energy_along_the_normal_eV": 3.16, "binding_that_remains_eV": 1.9, "spare_eV": 1.2, "gained_by_changes_of_spin_state_eV": 0.03, "drift_of_the_total_energy_%_of_the_kick": 1.1}], "the_slowest_flight_that_left": {"about": "In r²SCAN, after the kick of 10.88 eV. The rise, the kinetic energy and the pull are along the normal, for the centre of mass of the kicked atoms with any ligands that hung on them, less any that have broken away. Their moment is that within the PAW spheres, which hold only part of it.", "columns": ["fs", "rise_Å", "kinetic_energy_eV", "the_cell's_potential_energy_eV", "pull_back_eV_per_Å", "moment_μB"], "rows": [[11.8, 0.56, 9.28, 1.4, 4.93, 0.0], [22.3, 1.0, 7.08, 2.55, 4.59, 0.0], [37.3, 1.54, 4.86, 3.9, 3.86, 0.0], [53.8, 2.02, 3.1, 4.3, 3.16, 0.0], [74.8, 2.54, 3.28, 4.32, -2.94, 0.0], [92.8, 3.03, 3.05, 4.39, 2.86, 0.0], [115.3, 3.52, 1.44, 5.01, 2.63, 0.0], [145.26, 4.02, 1.58, 5.38, -0.48, 0.0], [172.17, 4.52, 1.84, 6.63, -1.59, 0.0], [196.17, 5.01, 1.55, 6.42, 3.4, 0.0], [227.67, 5.5, 1.05, 5.65, 0.77, 0.0], [273.68, 6.0, 0.31, 7.0, -1.1, 0.01]], "hardest_pull_eV_per_Å": 5.18, "at_a_rise_of_Å": 0.69, "as_GaF₃(OH)_comes_clear": {"angle_from_the_normal_deg": 7, "kinetic_energy_of_its_sideways_motion_eV": 0.03, "kinetic_energy_of_its_rotation_and_vibration_eV": 1.4, "kinetic_energy_of_the_slab_eV": 0.79, "largest_move_of_an_atom_of_the_slab_Å": 2.16}}, "tests_of_the_method": {"The frozen removal energy in r²SCAN on a shifted 2×2 mesh": {"eV": 9.75, "difference_eV": 0.01, "difference_%": 0.1}}, "structure": {"about": "In Å, with atoms counted from 0.", "cell": [[10.829, 0.0, 0.0], [0.318, 10.751, 0.0], [0.0, 0.0, 26.3]], "symbols": ["O", "O", "Zn", "Zn", "O", "In", "In", "O", "O", "O", "Zn", "O", "O", "In", "Ga", "Ga", "O", "O", "O", "O", "O", "Zn", "O", "In", "In", "O", "O", "O", "O", "In", "O", "In", "Zn", "O", "Ga", "Zn", "In", "O", "Zn", "O", "O", "H", "H", "O", "H", "H", "O", "H", "H", "In", "O", "O", "O", "O", "Ga", "O", "O", "Zn", "O", "O", "Ga", "O", "O", "O", "O", "Ga", "Ga", "In", "Zn", "O", "Zn", "In", "In", "Ga", "O", "O", "O", "O", "Ga", "O", "O", "Zn", "O", "Zn", "O", "O", "O", "O", "O", "Ga", "O", "Ga", "Ga", "H", "F", "H", "F", "H", "F", "F", "H", "F", "H", "F", "H", "H", "F", "F", "H", "F", "H"], "positions": [[8.868, 9.608, 3.05], [4.489, 2.702, 5.114], [3.717, 7.121, 3.902], [6.086, 3.032, 4.03], [6.423, 4.947, 3.963], [3.377, 4.463, 5.578], [2.622, 1.39, 5.402], [1.716, 3.176, 5.243], [3.888, 10.652, 4.162], [0.259, 7.92, 5.051], [0.766, 6.134, 4.088], [2.601, 5.678, 4.016], [10.501, 5.272, 5.447], [7.698, 0.346, 4.124], [4.83, 9.322, 5.173], [9.493, 8.29, 4.071], [5.386, 7.717, 4.442], [3.435, 8.628, 6.243], [8.09, 4.944, 6.619], [6.345, 10.305, 5.376], [8.415, 7.617, 5.45], [1.709, 9.127, 5.236], [9.246, 10.39, 5.787], [6.727, 6.307, 5.645], [10.23, 7.105, 6.838], [7.258, 2.042, 5.269], [2.184, 5.177, 7.183], [3.678, 0.929, 7.12], [9.913, 2.411, 6.734], [0.573, 3.853, 6.89], [4.987, 5.459, 6.582], [7.68, 9.351, 6.783], [4.381, 7.154, 7.381], [0.994, 0.127, 5.881], [10.218, 0.599, 6.681], [8.079, 2.971, 6.749], [5.629, 1.426, 6.6], [6.286, 7.765, 7.385], [2.419, 8.978, 7.968], [6.467, 2.804, 7.964], [10.09, 6.826, 2.95], [9.985, 6.903, 2.0], [9.552, 5.044, 5.396], [6.706, 1.677, 2.732], [6.159, 1.301, 2.038], [6.772, 5.285, 3.134], [2.513, 8.651, 3.381], [1.832, 8.44, 2.737], [3.297, 10.146, 3.561], [2.181, 5.664, 9.17], [0.624, 8.335, 7.955], [3.296, 7.439, 8.947], [10.423, 5.449, 8.194], [7.08, 5.728, 9.183], [10.275, 9.222, 9.075], [8.797, 8.26, 8.331], [6.495, 0.048, 8.075], [5.648, 4.563, 8.293], [2.606, 10.374, 9.254], [1.352, 2.419, 8.463], [2.821, 1.285, 8.712], [10.027, 0.214, 8.47], [4.116, 4.697, 9.572], [4.244, 1.758, 9.793], [8.722, 3.316, 9.424], [8.668, 4.98, 8.534], [7.125, 7.611, 9.191], [6.523, 1.388, 9.681], [4.04, 8.061, 10.719], [2.55, 8.759, 11.878], [9.605, -0.003, 11.977], [1.471, 2.404, 12.551], [10.366, 2.024, 9.562], [4.438, 3.292, 10.741], [4.653, 6.287, 11.495], [7.835, 8.041, 10.932], [0.255, 1.175, 11.359], [10.251, 6.825, 12.811], [7.93, 3.975, 11.16], [6.282, 10.917, 11.386], [1.386, 6.204, 10.957], [0.748, 7.869, 11.845], [10.628, -0.561, 13.701], [1.823, 10.424, 10.984], [3.287, 3.535, 12.193], [6.289, 3.16, 10.917], [5.663, 8.714, 9.8], [9.161, 5.406, 10.951], [10.759, 9.303, 10.827], [8.508, 6.8, 12.159], [0.688, 4.253, 13.242], [6.883, 9.245, 12.021], [10.846, 5.262, 11.779], [2.998, 9.006, 12.703], [0.644, 3.699, 10.72], [3.18, 4.481, 12.387], [8.93, 3.027, 12.353], [-0.497, 9.819, 14.35], [8.458, 0.86, 10.504], [0.952, 1.57, 14.348], [11.095, 0.242, 14.101], [8.311, 10.15, 12.878], [0.074, 4.16, 13.982], [7.144, 5.401, 12.406], [4.601, 5.675, 10.69], [5.517, 6.172, 11.936], [5.173, 8.781, 12.536], [7.492, 7.826, 13.402], [5.317, 10.98, 11.49], [2.795, 0.807, 12.164], [5.591, 9.466, 9.181]], "held_atoms": [0, 1, 2, 3, 4, 5, 6, 7, 8, 9, 10, 11, 12, 13, 14, 15, 16, 17, 18, 19, 20, 21, 22, 23, 24, 25, 26, 27, 28, 29, 30, 31, 32, 33, 34, 35, 36, 37, 38, 39, 40, 41, 42, 43, 44, 45, 46, 47, 48], "kicked_atoms": [91, 106], "direction_of_the_kick": [0, 0, 1], "moves_of_over_0.2_Å_by_the_end_of_the_trial_at_10.88_eV": {"O 56": [0.12, 0.18, -0.11], "O 62": [0.16, 0.01, 0.15], "O 63": [0.19, -0.05, 0.09], "O 64": [-0.07, -0.24, 0.06], "In 67": [0.1, 0.25, -0.1], "Zn 68": [0.0, 0.39, -0.32], "Zn 70": [-0.16, 0.17, -0.1], "In 71": [-0.15, -0.13, 0.13], "O 74": [0.3, 0.64, 0.03], "O 75": [-0.37, -0.38, 0.2], "O 77": [0.03, -0.08, -0.2], "Ga 78": [0.05, -0.12, 0.21], "O 79": [-0.67, -1.26, 7.9], "O 82": [-1.61, 0.69, 0.31], "O 85": [0.05, -0.12, 0.27], "O 86": [0.11, 0.34, -0.04], "O 87": [0.18, -0.28, -0.12], "Ga 89": [0.17, -0.14, -0.37], "Ga 91": [0.4, 0.29, 6.09], "F 94": [0.11, -0.12, 0.12], "H 95": [0.1, -0.25, 0.37], "F 96": [-0.09, -0.41, 0.06], "H 97": [-1.84, 1.13, 0.09], "F 98": [-0.44, -0.52, 0.09], "F 99": [-0.46, -0.15, -0.07], "H 100": [-1.37, 0.41, 0.35], "F 101": [-1.15, 0.97, 4.74], "F 103": [0.39, -0.23, 0.17], "H 104": [0.31, 0.44, 0.28], "H 105": [0.4, 1.0, -0.33], "F 106": [3.57, -0.34, 5.8], "F 107": [-1.07, 0.4, 3.66], "H 108": [-0.11, -2.16, 8.04], "H 110": [0.14, 0.25, -0.14]}}, "notes_on_the_results": {"doubts": ["At 10.56 eV much binding remained where the trajectory stopped, 1.78 eV (17% of the kick). That usually means that the fragment still shares charge with the slab, which r²SCAN exaggerates. Any further loss to the slab is neglected.", "At 10.88 eV much binding remained where the trajectory stopped, 1.71 eV (16% of the kick). That usually means that the fragment still shares charge with the slab, which r²SCAN exaggerates. Any further loss to the slab is neglected."]}, "run_times": ["r²SCAN relaxation in VASP (111 atoms): 916 s on 32 vCPUs (Intel Xeon).", "single point in VASP (r²SCAN), 10 runs (105 to 111 atoms): 126 to 1,115 s each on 32 vCPUs (AMD EPYC, Intel Xeon).", "single points of a free atom or molecule in VASP, in several spin states (r²SCAN), 7 runs (2 to 6 atoms): 96 to 984 s each on 16 vCPUs (AMD EPYC, Intel Xeon).", "a leg of a r²SCAN trajectory in VASP, 30 runs (111 atoms): 1,693 to 5,343 s each on 32 vCPUs (AMD EPYC, Intel Xeon).", "single points in VASP (r²SCAN, r²SCAN+rVV10, PBEsol, RPBE), 2 runs (109 to 111 atoms): 326 to 1,375 s each on 32 vCPUs (AMD EPYC, Intel Xeon).", "single points of a free atom or molecule in VASP, in several spin states (r²SCAN, r²SCAN+rVV10, PBEsol, RPBE) (2 atoms): 183 s on 16 vCPUs (Intel Xeon).", "r²SCAN single point in VASP, with Bader's charges by critic2 (111 atoms): 152 s on 32 vCPUs (Intel Xeon).", "single points in VASP (r²SCAN, HSE06), 2 runs (109 to 111 atoms): 1,826 to 2,468 s each on 32 vCPUs (AMD EPYC).", "single points of a free atom or molecule in VASP, in several spin states (r²SCAN, HSE06) (2 atoms): 87 s on 16 vCPUs (AMD EPYC)."]}